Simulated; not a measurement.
{"formula": "Au2SeBr3", "space_group": "P-1", "property": "band gap", "method": {"name": "HSE06, without phonons or spin–orbit coupling, but for the values that name the coupling", "program": "dft", "known_error": "In our tests on 27 semiconductors to which it gave under 1 eV, HSE06 missed the measured gap by 0.2 eV on average."}, "notes": ["HSE06's band edges were sought on its k-mesh, at points where the ground state's bands lie at or near their edges, and where its own levels pointed to a narrower gap. So a place that symmetry doesn't fix is usually taken from those bands, and is only rough.", "The change that spin–orbit coupling makes to the gap is from HSE06 made self-consistent with it.", "Coordinates of k are in the reciprocal axes of the conventional cell."], "structure": {"cell": {"a": 6.236, "b": 6.872, "c": 8.994, "alpha": 88.01, "beta": 96.29, "gamma": 117.65}, "sites": [["Au", "2i", 0.1013, 0.1598, 0.1252], ["Au", "2i", 0.1197, 0.4923, 0.6969], ["Se", "2i", 0.1483, 0.6639, 0.9425], ["Br", "2i", 0.1176, 0.3376, 0.4407], ["Br", "2i", 0.3685, 0.3272, 0.8074], ["Br", "2i", 0.3622, 0.0041, 0.2413]], "relaxed_in": "r²SCAN+rVV10", "starting_structure": "a calculated one from the Alexandria database"}, "values": {"band_gap_eV": 0.77, "gap_type": "indirect", "valence_top_at": "near k = (−0.54, 0.14, 0.55)", "conduction_bottom_at": "near k = (0.26, 0.15, 0.2)", "least_direct_gap_eV": 0.87, "least_direct_gap_at": "near k = (0.32, 0.28, 0.14)", "band_gap_with_spin_orbit_eV": 0.76, "least_direct_gap_with_spin_orbit_eV": 0.85}, "ground_state": {"method": "r²SCAN+rVV10", "program": "dft", "energy_above_hull_meV_per_atom": 30, "band_gap_eV": 0.35, "band_gap_with_spin_orbit_eV": 0.34, "magnetic_order": "none"}, "notes_on_the_results": {"notes": ["The coupling changes the ground state's gap by at most a third, and on average narrows its direct gaps by under a third of the least one, so the bands are taken not to be inverted by it."]}, "run_times": {"this_property": ["HSE06 single point with band energies (12 atoms, 48 k-points, bands at 9 k-points): 42 s on 32 vCPUs (Intel Xeon).", "HSE06 single point with band energies, 2 runs (12 atoms): 39 s (12 k-points, bands at 11 k-points) and 56 s (32 k-points, bands at 9 k-points) on 16 vCPUs (Intel Xeon).", "HSE06+SOC single point with band energies (12 atoms, 32 k-points, bands at 4 k-points): 3.1 min on 32 vCPUs (Intel Xeon).", "Together these used 2.4 vCPU-hours."]}}